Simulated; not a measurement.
{"formula": "ScTiCu4", "space_group": "P4/mmm", "property": "surface energy and work function", "of": {"face": "(1 1 0)", "termination": "ScTiCu4, with ScTiCu4 at 2.26 Å beneath it as cut"}, "method": {"name": "r²SCAN on a slab", "program": "dft", "known_error": "In our r²SCAN tests on four faces of Fe and Ni, work functions were 0.25 to 1.0 eV too low, and Fe's mean surface energy matched measurement; other magnets' are untested."}, "notes": ["The slab was started in the crystal's magnetic order, and no other was tried at the face.", "The surface stress is rough: in our test on one face of a metal, it went from 0.8 to 1.9 N/m with the mesh and the thickness.", "The moments are sizes, for each element's outermost atoms, however deep those lie. Each is within a sphere whose radius is about 0.4 of its atom's shortest bond, so a change in that bond at the face changes the value by that alone.", "The slab is bare and stoichiometric. A learned potential (PET-OMat) chose its cut and starting positions, from which r²SCAN relaxed it. A reconstruction may have been missed, and no other thickness was tried.", "The remaining notes are on the crystal's structure and ground state.", "r²SCAN can give a metal moments that are too large, or that the real one lacks, and can choose the wrong order."], "caution": "The crystal's structure or ground state is in some doubt; see the notes after the results.", "values": {"surface_energy_J_per_m2": 1.6, "work_function_eV": 4.23, "tensile_surface_stress_averaged_over_directions_N_per_m": 2.3, "outer_atoms_move_out_from_slab_middle_A": {"Sc": 0.24, "Ti": -0.06, "Cu": -0.1}, "moment_within_spheres_of_topmost_atoms_μB": {"Ti": 0.32}, "their_moment_within_spheres_in_the_crystal_μB": {"Ti": 0.37}}, "structure": {"cell": {"a": 3.196, "c": 8.204}, "sites": [["Sc", "1a", 0, 0, 0], ["Ti", "1d", 0.5, 0.5, 0.5], ["Cu", "2g", 0, 0, 0.3347], ["Cu", "2h", 0.5, 0.5, 0.184]], "relaxed_in": "r²SCAN", "starting_structure": "a calculated one from the Alexandria database", "slab": {"atoms": 60, "thickness_A": 11.3, "surface_cell": {"a": 4.52, "b": 16.41, "gamma": 90.0}}}, "ground_state": {"method": "r²SCAN", "program": "dft", "energy_above_hull_meV_per_atom": 15, "magnetic_order": "antiferromagnetic", "kind_of_order_is_decided_in_this_method": false}, "notes_on_the_results": {"notes": ["The cut breaks 10.8 Cu–Cu (2.58 Å), 10.8 Sc–Cu (2.72 Å), 10.8 Ti–Cu (2.64 Å), 5.4 Sc–Sc (3.20 Å) and 5.4 Ti–Ti (3.20 Å) bonds per nm², for the two new faces together.", "The remaining notes are on the crystal's structure and ground state.", "The magnetic order is undecided, since the lowest states are too close to rank with confidence."]}, "run_times": {"this_property": ["The learned potential PET-OMat, first guess at the structure, which DFT may not use (12 atoms): 8 s on 4 vCPUs (AMD EPYC).", "The learned potential PET-OMat, screening and relaxations of candidate slabs, 3 runs (at most 96 atoms): from 37 s (1 face) to 3.6 min (12 faces) on 16 vCPUs (AMD EPYC), summing to 6.5 min.", "r²SCAN relaxation in a fixed cell, 4 runs (spin-polarised, cell with vacuum, 4 steps): from 75 s (12 atoms, 144 k-points) to 13 min (48 atoms, 36 k-points) on 16 vCPUs (Intel Xeon), summing to 27 min.", "r²SCAN single point, 7 runs (spin-polarised): from 20 s (12 atoms, 1,156 k-points) to 15 min (48 atoms, 68 k-points, cell with vacuum) on 16 vCPUs (Intel Xeon), summing to 33 min.", "Together these used 18 vCPU-hours.", "These runs were for 4 cuts of its faces together."]}}